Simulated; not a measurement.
{"material": "amorphous Ga₀.₈Si₀.₂O₁.₁₆N₀.₂₉ on GaAs", "family": "amorphous insulators on silicon, germanium and other cubic channels", "design": {"channel": "GaAs", "host": "Ga", "guest": "Si", "share": 0.2, "nitrogen": 0.2}, "what": "one periodic stack of amorphous Ga₀.₈Si₀.₂O₁.₁₆N₀.₂₉ and GaAs(001), with two interfaces", "formula": "Ga100As40N22O83Si13", "method": "A stack is periodic, with two abrupt interfaces on GaAs(001), and has no native oxide, interlayer, hydrogen or fixed charge. Both of the channel's faces end in Ga. The insulator has just enough extra anions to take the electrons of the faces' cut bonds. The insulator was melted and quenched between the faces by the learned potential PET-MAD, with every mass set to 25 u, under restraints that keep the channel whole, its back bonds free of anions, the anions apart and the film unpolarised. Then r²SCAN relaxed it for up to about eight steps at one k-point, with the channel's inner planes held, and lined up the two sides by the potentials at their atoms. The insulator's edges are medians over 6 cells of the glass alone, which PET-MAD quenched and r²SCAN relaxed. They are from PBE0 with 1/ε∞ of exact exchange, in one snapshot of PET-MAD's zero-point and 300 K vibrations. The channel's edges are HSE06's at r²SCAN's lattice, with the valence edge raised as spin–orbit coupling raises r²SCAN's. The code is our DFT code, but for the channel's lattice and spin–orbit shift and the glass's ε∞, which are VASP's.", "check_against_measurements": {"summary": "This method failed its check, against internal photoemission from one group on 12 channels and photoemission from seven groups on silicon. Between channels, a change in the insulator's conduction edge over the channel's valence edge was 0.68 eV off (root mean square), where 0.5 was allowed and predicting no change gives 0.70. A change of insulator was 0.69 eV off for electrons, against 0.64, and 0.87 for holes, against 0.92. Without silica, both were about twice as far off as predicting no change. Against internal photoemission, the conduction edges of insulators other than silica lay 0.5 eV too low on silicon, on average, and 0.5 eV too high on germanium. Barriers for holes were 0.7 eV too high on average, and Al₂O₃'s and HfO₂'s on silicon 0.9 to 2.3 eV too high. Nine of the alloy channels weren't compared, SiGe among them. The channel's gap, which the barrier for electrons subtracts, is unchecked, as are the density, the permittivity and the bonds.", "properties": {}}, "caveats": ["The potential feels no long-range field, and it sets where the ions near the interface end up, and so the interface's dipole. Melting eight pairs again in r²SCAN moved their mean barriers by up to 0.7 eV, and the standard errors leave that out.", "A stack has a gap if r²SCAN gives it over 0.3 eV at its one k-point. The others are averaged in, and the mean is unsound if they are the majority.", "By our own rule, a cell is partly crystallised if its cations' strongest Bragg peak is over half a perfect crystal's. Glassy ones have 0.15 to 0.4 of it, and some lie between.", "The hybrid's gaps of these glasses can miss those of real films by about 2 eV either way. Silica's is 9.9 eV against a measured 8.9 (Afanas'ev and Stesmans, 2000)."], "this_stack": {"electron_barrier_ev": 0.515, "hole_barrier_ev": 2.605, "r2scan_gap_at_one_k_point_ev": 1.589}, "mean_of_all_stacks": {"electron_barrier_ev": 0.278, "hole_barrier_ev": 2.839, "percent_with_a_gap": 100.0}, "partly_crystallised": false, "strongest_bragg_peak_of_the_cations": 0.151, "mean_atom_of_the_channel_faces": {"bonds_to_insulator_anions": 2.125, "bonds_to_insulator_cations": 0.438, "bonds_along_the_face": 0.0, "share_with_under_four_bonds": 0.0}, "largest_force_left_ev_angstrom": 0.053, "quench_ps": 14.4, "structure_from_learned_potential": {"lattice_angstrom": [[11.336, 0.0, 0.0], [0.0, 11.336, 0.0], [0.0, 0.0, 33.321]], "sites_fractional": [["Ga", 0.0151, 0.0423, 0.421], ["Ga", 0.2526, 0.2297, 0.4277], ["Ga", 0.0135, 0.5094, 0.4306], ["Ga", 0.2375, 0.734, 0.41], ["Ga", 0.54, 0.9968, 0.4405], ["Ga", 0.7176, 0.2557, 0.432], ["Ga", 0.5183, 0.5234, 0.4318], ["Ga", 0.7498, 0.7275, 0.4258], ["As", 0.1293, 0.3709, 0.3873], ["As", 0.3918, 0.1151, 0.3874], ["As", 0.1188, 0.8866, 0.381], ["As", 0.3878, 0.6191, 0.3804], ["As", 0.6147, 0.3807, 0.3846], ["As", 0.8658, 0.1405, 0.3814], ["As", 0.6357, 0.8758, 0.3861], ["As", 0.8813, 0.6154, 0.3837], ["Ga", 0.0024, 0.2533, 0.3411], ["Ga", 0.2573, 0.0061, 0.3409], ["Ga", 0.9976, 0.7511, 0.3401], ["Ga", 0.2495, 0.4953, 0.3415], ["Ga", 0.4952, 0.2478, 0.3412], ["Ga", 0.7545, 0.0021, 0.3409], ["Ga", 0.5072, 0.7561, 0.3409], ["Ga", 0.7496, 0.4972, 0.3409], ["As", 0.125, 0.125, 0.2977], ["As", 0.375, 0.375, 0.2977], ["As", 0.125, 0.625, 0.2977], ["As", 0.375, 0.875, 0.2977], ["As", 0.625, 0.125, 0.2977], ["As", 0.875, 0.375, 0.2977], ["As", 0.625, 0.625, 0.2977], ["As", 0.875, 0.875, 0.2977], ["Ga", 0.0, 0.0, 0.2552], ["Ga", 0.25, 0.25, 0.2552], ["Ga", 0.0, 0.5, 0.2552], ["Ga", 0.25, 0.75, 0.2552], ["Ga", 0.5, 0.0, 0.2552], ["Ga", 0.75, 0.25, 0.2552], ["Ga", 0.5, 0.5, 0.2552], ["Ga", 0.75, 0.75, 0.2552], ["As", 0.125, 0.375, 0.2126], ["As", 0.375, 0.125, 0.2126], ["As", 0.125, 0.875, 0.2126], ["As", 0.375, 0.625, 0.2126], ["As", 0.625, 0.375, 0.2126], ["As", 0.875, 0.125, 0.2126], ["As", 0.625, 0.875, 0.2126], ["As", 0.875, 0.625, 0.2126], ["Ga", 0.0, 0.25, 0.1701], ["Ga", 0.25, 0.0, 0.1701], ["Ga", 0.0, 0.75, 0.1701], ["Ga", 0.25, 0.5, 0.1701], ["Ga", 0.5, 0.25, 0.1701], ["Ga", 0.75, 0.0, 0.1701], ["Ga", 0.5, 0.75, 0.1701], ["Ga", 0.75, 0.5, 0.1701], ["As", 0.125, 0.125, 0.1276], ["As", 0.375, 0.375, 0.1276], ["As", 0.125, 0.625, 0.1276], ["As", 0.375, 0.875, 0.1276], ["As", 0.625, 0.125, 0.1276], ["As", 0.875, 0.375, 0.1276], ["As", 0.625, 0.625, 0.1276], ["As", 0.875, 0.875, 0.1276], ["Ga", 0.0056, 0.9922, 0.084], ["Ga", 0.2563, 0.2494, 0.0816], ["Ga", 0.0064, 0.4962, 0.0854], ["Ga", 0.2514, 0.7511, 0.0829], ["Ga", 0.505, 0.9933, 0.0845], ["Ga", 0.7485, 0.2533, 0.0871], ["Ga", 0.4972, 0.496, 0.0842], ["Ga", 0.7563, 0.7519, 0.0844], ["As", 0.1352, 0.3914, 0.0379], ["As", 0.3839, 0.1104, 0.0397], ["As", 0.1221, 0.8621, 0.0336], ["As", 0.3795, 0.6275, 0.0416], ["As", 0.6216, 0.3628, 0.041], ["As", 0.8855, 0.1365, 0.0489], ["As", 0.641, 0.8822, 0.0402], ["As", 0.8871, 0.6232, 0.0442], ["Ga", 0.0167, 0.2445, 0.004], ["Ga", 0.2356, 0.0077, 0.9939], ["Ga", 0.0147, 0.711, 0.9895], ["Ga", 0.2441, 0.5385, 0.9916], ["Ga", 0.5335, 0.2107, 0.9951], ["Ga", 0.7649, 0.0317, 0.0023], ["Ga", 0.5327, 0.7294, 0.003], ["Ga", 0.7423, 0.507, 0.0082], ["O", 0.6932, 0.8127, 0.9306], ["O", 0.339, 0.3734, 0.5596], ["O", 0.3069, 0.0388, 0.9394], ["N", 0.2918, 0.8381, 0.5422], ["O", 0.4219, 0.8884, 0.8864], ["Ga", 0.9658, 0.7845, 0.5926], ["Ga", 0.8457, 0.8828, 0.9272], ["O", 0.9063, 0.7392, 0.9486], ["N", 0.2039, 0.5565, 0.5234], ["Ga", 0.2584, 0.6489, 0.7886], ["Ga", 0.4065, 0.1626, 0.5097], ["Ga", 0.3775, 0.8702, 0.4945], ["O", 0.469, 0.3893, 0.8879], ["O", 0.4903, 0.0959, 0.8638], ["O", 0.4847, 0.884, 0.8043], ["N", 0.9945, 0.4472, 0.7196], ["N", 0.7104, 0.0314, 0.6838], ["Ga", 0.4142, 0.788, 0.8436], ["Ga", 0.1702, 0.6762, 0.4861], ["O", 0.7977, 0.0688, 0.5368], ["Ga", 0.2348, 0.1886, 0.8078], ["Ga", 0.6396, 0.9816, 0.7311], ["O", 0.3709, 0.0655, 0.5572], ["Ga", 0.4986, 0.2601, 0.8574], ["N", 0.5442, 0.4754, 0.5611], ["O", 0.9275, 0.6608, 0.6415], ["O", 0.3563, 0.5938, 0.5949], ["O", 0.8205, 0.498, 0.9594], ["Ga", 0.8772, 0.6324, 0.5087], ["Si", 0.7411, 0.1616, 0.6622], ["O", 0.8607, 0.9069, 0.6148], ["Ga", 0.4464, 0.2645, 0.6552], ["O", 0.2657, 0.2921, 0.9073], ["Ga", 0.0644, 0.4582, 0.5282], ["N", 0.6312, 0.7981, 0.6426], ["Ga", 0.01, 0.0899, 0.9419], ["Ga", 0.8107, 0.0945, 0.4826], ["O", 0.3661, 0.2182, 0.6983], ["O", 0.6688, 0.1333, 0.9689], ["N", 0.2892, 0.8422, 0.6684], ["N", 0.0415, 0.6152, 0.8535], ["Ga", 0.6839, 0.1696, 0.5611], ["N", 0.8777, 0.4333, 0.8082], ["O", 0.1348, 0.5525, 0.7723], ["Ga", 0.2537, 0.6942, 0.5708], ["N", 0.3885, 0.2713, 0.8118], ["O", 0.7054, 0.5771, 0.6087], ["O", 0.6641, 0.1042, 0.4554], ["O", 0.8135, 0.632, 0.742], ["O", 0.141, 0.6152, 0.4347], ["O", 0.7773, 0.6128, 0.8866], ["O", 0.3761, 0.5281, 0.7963], ["O", 0.3434, 0.4764, 0.9547], ["O", 0.6227, 0.6376, 0.4509], ["Ga", 0.4582, 0.8464, 0.6643], ["O", 0.8897, 0.9854, 0.9679], ["O", 0.271, 0.7403, 0.8315], ["O", 0.6772, 0.3705, 0.4757], ["Si", 0.0769, 0.0473, 0.867], ["O", 0.6275, 0.4866, 0.8249], ["O", 0.8681, 0.8468, 0.8714], ["O", 0.4356, 0.4058, 0.6325], ["Ga", 0.6094, 0.6337, 0.6555], ["Si", 0.3474, 0.4173, 0.9115], ["O", 0.3294, 0.7272, 0.7468], ["N", 0.605, 0.7194, 0.5502], ["O", 0.2277, 0.3807, 0.7269], ["Ga", 0.9025, 0.0276, 0.578], ["O", 0.7264, 0.9876, 0.825], ["O", 0.4498, 0.9072, 0.6098], ["O", 0.6367, 0.5031, 0.6837], ["O", 0.8824, 0.1901, 0.6764], ["N", 0.2153, 0.065, 0.8477], ["O", 0.1206, 0.1407, 0.4477], ["Ga", 0.659, 0.6279, 0.8487], ["N", 0.178, 0.588, 0.6902], ["Ga", 0.1408, 0.1879, 0.5023], ["Ga", 0.309, 0.4264, 0.5082], ["O", 0.6502, 0.6264, 0.9829], ["O", 0.1315, 0.2175, 0.6797], ["Ga", 0.7612, 0.1842, 0.9235], ["Ga", 0.754, 0.3654, 0.8381], ["O", 0.0505, 0.2916, 0.5302], ["O", 0.6353, 0.2626, 0.6779], ["O", 0.1333, 0.6272, 0.9605], ["N", 0.7973, 0.7655, 0.4816], ["O", 0.9926, 0.4567, 0.578], ["O", 0.482, 0.1451, 0.6222], ["Ga", 0.5941, 0.8356, 0.5875], ["Si", 0.65, 0.5792, 0.5627], ["O", 0.5335, 0.8598, 0.4779], ["O", 0.7977, 0.3004, 0.5512], ["N", 0.1291, 0.7586, 0.611], ["Si", 0.7275, 0.7192, 0.7664], ["Ga", 0.3038, 0.4159, 0.8272], ["N", 0.5833, 0.6712, 0.7664], ["O", 0.0252, 0.7337, 0.4966], ["Si", 0.8382, 0.9807, 0.8533], ["Ga", 0.7628, 0.6512, 0.941], ["O", 0.5725, 0.0902, 0.7681], ["Ga", 0.6349, 0.7456, 0.4963], ["Ga", 0.4772, 0.7925, 0.756], ["Ga", 0.3029, 0.6923, 0.6923], ["O", 0.7702, 0.7095, 0.8151], ["O", 0.2833, 0.7757, 0.4624], ["N", 0.77, 0.3189, 0.8925], ["Ga", 0.5703, 0.0188, 0.8205], ["N", 0.1337, 0.1439, 0.9781], ["Ga", 0.1136, 0.3144, 0.8829], ["Ga", 0.5334, 0.5224, 0.7801], ["Si", 0.4148, 0.4627, 0.5881], ["O", 0.4497, 0.7818, 0.9611], ["O", 0.5982, 0.009, 0.57], ["O", 0.986, 0.1509, 0.602], ["N", 0.045, 0.4212, 0.917], ["N", 0.2893, 0.2659, 0.4858], ["Ga", 0.8729, 0.5443, 0.6069], ["O", 0.7418, 0.157, 0.6137], ["O", 0.7277, 0.8542, 0.7496], ["O", 0.0565, 0.9653, 0.9072], ["Ga", 0.916, 0.3527, 0.6851], ["Si", 0.2465, 0.9752, 0.557], ["Ga", 0.8881, 0.3897, 0.9241], ["Ga", 0.8699, 0.4848, 0.7554], ["O", 0.4051, 0.0313, 0.4762], ["Ga", 0.7512, 0.9011, 0.6547], ["Ga", 0.5236, 0.2452, 0.7778], ["O", 0.8054, 0.0411, 0.8975], ["Ga", 0.1095, 0.5664, 0.9028], ["O", 0.9077, 0.2307, 0.9564], ["O", 0.8974, 0.6655, 0.564], ["O", 0.9651, 0.0257, 0.8354], ["O", 0.0675, 0.9566, 0.6602], ["O", 0.4307, 0.254, 0.9573], ["O", 0.5503, 0.2238, 0.5295], ["Ga", 0.534, 0.8069, 0.9173], ["Si", 0.1804, 0.888, 0.6391], ["O", 0.5575, 0.379, 0.7452], ["Ga", 0.9304, 0.8618, 0.4991], ["O", 0.871, 0.3893, 0.6333], ["Si", 0.4729, 0.0391, 0.5922], ["Si", 0.652, 0.3839, 0.7066], ["Si", 0.1337, 0.4893, 0.7262], ["O", 0.7456, 0.5358, 0.5286], ["Ga", 0.931, 0.3034, 0.5856], ["Ga", 0.34, 0.027, 0.884], ["O", 0.5337, 0.7033, 0.8709], ["Ga", 0.0325, 0.1132, 0.6566], ["O", 0.46, 0.6772, 0.6744], ["O", 0.9286, 0.9925, 0.4669], ["O", 0.208, 0.1611, 0.7546], ["O", 0.631, 0.2562, 0.8226], ["Si", 0.2312, 0.24, 0.7151], ["Ga", 0.0336, 0.4721, 0.8215], ["Ga", 0.8975, 0.6895, 0.8542], ["O", 0.211, 0.9846, 0.6036], ["O", 0.2717, 0.5035, 0.8803], ["O", 0.8567, 0.2424, 0.4663], ["O", 0.503, 0.9014, 0.7157], ["N", 0.9477, 0.4898, 0.4856], ["Ga", 0.5637, 0.3886, 0.5144], ["O", 0.9746, 0.9052, 0.5509], ["O", 0.7829, 0.3665, 0.7237], ["Ga", 0.8256, 0.376, 0.5009], ["N", 0.1512, 0.3439, 0.8278], ["Ga", 0.082, 0.6479, 0.6527], ["Ga", 0.2814, 0.1975, 0.9525], ["O", 0.1656, 0.046, 0.5262], ["O", 0.4495, 0.4591, 0.479], ["O", 0.038, 0.1727, 0.8898]]}, "structure_after_r2scan": {"lattice_angstrom": [[11.336, 0.0, 0.0], [0.0, 11.336, 0.0], [0.0, 0.0, 33.321]], "sites_fractional": [["Ga", 0.0052, 0.0407, 0.4208], ["Ga", 0.2418, 0.2308, 0.4277], ["Ga", 0.0018, 0.5102, 0.4308], ["Ga", 0.2285, 0.732, 0.4104], ["Ga", 0.5247, 0.999, 0.4398], ["Ga", 0.7068, 0.255, 0.4316], ["Ga", 0.5071, 0.5234, 0.4316], ["Ga", 0.7383, 0.7288, 0.4257], ["As", 0.122, 0.3719, 0.3874], ["As", 0.3845, 0.117, 0.3878], ["As", 0.1132, 0.8865, 0.3814], ["As", 0.3804, 0.6204, 0.3804], ["As", 0.6086, 0.3821, 0.3844], ["As", 0.8593, 0.1407, 0.3808], ["As", 0.6285, 0.8773, 0.3861], ["As", 0.8728, 0.6176, 0.384], ["Ga", 0.9995, 0.2511, 0.3409], ["Ga", 0.2541, 0.0038, 0.3411], ["Ga", 0.9947, 0.7494, 0.3403], ["Ga", 0.2463, 0.4937, 0.3413], ["Ga", 0.4934, 0.2464, 0.3411], ["Ga", 0.7512, 0.9995, 0.3408], ["Ga", 0.5049, 0.7548, 0.3409], ["Ga", 0.7466, 0.4958, 0.3408], ["As", 0.125, 0.125, 0.2977], ["As", 0.375, 0.375, 0.2977], ["As", 0.125, 0.625, 0.2977], ["As", 0.375, 0.875, 0.2977], ["As", 0.625, 0.125, 0.2977], ["As", 0.875, 0.375, 0.2977], ["As", 0.625, 0.625, 0.2977], ["As", 0.875, 0.875, 0.2977], ["Ga", 0.0, 0.0, 0.2552], ["Ga", 0.25, 0.25, 0.2552], ["Ga", 0.0, 0.5, 0.2552], ["Ga", 0.25, 0.75, 0.2552], ["Ga", 0.5, 0.0, 0.2552], ["Ga", 0.75, 0.25, 0.2552], ["Ga", 0.5, 0.5, 0.2552], ["Ga", 0.75, 0.75, 0.2552], ["As", 0.125, 0.375, 0.2126], ["As", 0.375, 0.125, 0.2126], ["As", 0.125, 0.875, 0.2126], ["As", 0.375, 0.625, 0.2126], ["As", 0.625, 0.375, 0.2126], ["As", 0.875, 0.125, 0.2126], ["As", 0.625, 0.875, 0.2126], ["As", 0.875, 0.625, 0.2126], ["Ga", 0.0, 0.25, 0.1701], ["Ga", 0.25, 0.0, 0.1701], ["Ga", 0.0, 0.75, 0.1701], ["Ga", 0.25, 0.5, 0.1701], ["Ga", 0.5, 0.25, 0.1701], ["Ga", 0.75, 0.0, 0.1701], ["Ga", 0.5, 0.75, 0.1701], ["Ga", 0.75, 0.5, 0.1701], ["As", 0.125, 0.125, 0.1276], ["As", 0.375, 0.375, 0.1276], ["As", 0.125, 0.625, 0.1276], ["As", 0.375, 0.875, 0.1276], ["As", 0.625, 0.125, 0.1276], ["As", 0.875, 0.375, 0.1276], ["As", 0.625, 0.625, 0.1276], ["As", 0.875, 0.875, 0.1276], ["Ga", 0.005, 0.9922, 0.0838], ["Ga", 0.2554, 0.2493, 0.0815], ["Ga", 0.0052, 0.4972, 0.0852], ["Ga", 0.2501, 0.7514, 0.0828], ["Ga", 0.5047, 0.9926, 0.0849], ["Ga", 0.7472, 0.2543, 0.0872], ["Ga", 0.4964, 0.4963, 0.0841], ["Ga", 0.7549, 0.7527, 0.0844], ["As", 0.1335, 0.3913, 0.0375], ["As", 0.3791, 0.1071, 0.0406], ["As", 0.1184, 0.8615, 0.0335], ["As", 0.376, 0.626, 0.0415], ["As", 0.6185, 0.3621, 0.0413], ["As", 0.882, 0.1354, 0.0491], ["As", 0.6384, 0.882, 0.0401], ["As", 0.8829, 0.6229, 0.0441], ["Ga", 0.0113, 0.2446, 0.0045], ["Ga", 0.2302, 0.0076, 0.9938], ["Ga", 0.006, 0.7119, 0.9892], ["Ga", 0.2381, 0.5406, 0.9909], ["Ga", 0.5246, 0.2113, 0.9967], ["Ga", 0.7581, 0.0338, 0.0025], ["Ga", 0.5272, 0.7304, 0.0032], ["Ga", 0.7367, 0.5073, 0.0082], ["O", 0.682, 0.8127, 0.9308], ["O", 0.3195, 0.3755, 0.5598], ["O", 0.302, 0.042, 0.9401], ["N", 0.2744, 0.8409, 0.542], ["O", 0.4059, 0.8864, 0.8873], ["Ga", 0.9467, 0.7865, 0.5925], ["Ga", 0.8336, 0.8827, 0.9275], ["O", 0.8964, 0.7397, 0.9486], ["N", 0.1876, 0.5587, 0.5236], ["Ga", 0.2429, 0.6486, 0.7881], ["Ga", 0.3906, 0.1661, 0.5095], ["Ga", 0.3616, 0.8734, 0.4943], ["O", 0.4685, 0.3828, 0.8914], ["O", 0.479, 0.0949, 0.8641], ["O", 0.4688, 0.8866, 0.8049], ["N", 0.9754, 0.451, 0.7191], ["N", 0.6897, 0.0343, 0.683], ["Ga", 0.4007, 0.7877, 0.844], ["Ga", 0.1549, 0.6777, 0.486], ["O", 0.7818, 0.0695, 0.5363], ["Ga", 0.222, 0.1898, 0.8081], ["Ga", 0.6218, 0.9841, 0.7308], ["O", 0.3516, 0.0688, 0.5569], ["Ga", 0.4882, 0.2592, 0.858], ["N", 0.5252, 0.4782, 0.5608], ["O", 0.9085, 0.6621, 0.6413], ["O", 0.3383, 0.5967, 0.5947], ["O", 0.8141, 0.4988, 0.9593], ["Ga", 0.8589, 0.6325, 0.5085], ["Si", 0.72, 0.1647, 0.6616], ["O", 0.8421, 0.9101, 0.6143], ["Ga", 0.426, 0.2679, 0.6542], ["O", 0.2594, 0.2923, 0.9075], ["Ga", 0.0485, 0.4593, 0.5285], ["N", 0.6106, 0.8011, 0.642], ["Ga", 0.0023, 0.089, 0.9426], ["Ga", 0.7972, 0.0926, 0.4819], ["O", 0.3441, 0.2203, 0.6966], ["O", 0.6605, 0.1358, 0.9697], ["N", 0.2712, 0.8455, 0.6678], ["N", 0.0296, 0.6139, 0.8542], ["Ga", 0.6665, 0.1697, 0.5601], ["N", 0.8637, 0.4375, 0.8084], ["O", 0.1174, 0.5538, 0.7721], ["Ga", 0.235, 0.6955, 0.5702], ["N", 0.377, 0.2723, 0.813], ["O", 0.6853, 0.5815, 0.6084], ["O", 0.6516, 0.104, 0.4546], ["O", 0.7947, 0.6342, 0.7419], ["O", 0.1309, 0.614, 0.4347], ["O", 0.766, 0.614, 0.8861], ["O", 0.3594, 0.5263, 0.7936], ["O", 0.335, 0.4846, 0.9527], ["O", 0.6107, 0.6384, 0.4502], ["Ga", 0.4401, 0.8491, 0.6641], ["O", 0.8811, 0.9859, 0.9677], ["O", 0.2587, 0.7364, 0.8317], ["O", 0.6645, 0.3701, 0.4754], ["Si", 0.0664, 0.0483, 0.8675], ["O", 0.6137, 0.4889, 0.8245], ["O", 0.8577, 0.848, 0.8716], ["O", 0.4168, 0.4097, 0.6323], ["Ga", 0.5892, 0.6362, 0.6549], ["Si", 0.3427, 0.4171, 0.911], ["O", 0.3121, 0.7302, 0.7467], ["N", 0.5849, 0.7226, 0.5493], ["O", 0.2078, 0.383, 0.7263], ["Ga", 0.8873, 0.029, 0.5771], ["O", 0.7146, 0.9889, 0.8255], ["O", 0.4313, 0.9112, 0.6093], ["O", 0.6164, 0.5071, 0.6843], ["O", 0.8612, 0.1927, 0.6759], ["N", 0.2045, 0.0662, 0.8479], ["O", 0.1102, 0.1404, 0.4469], ["Ga", 0.6472, 0.63, 0.8483], ["N", 0.1591, 0.5922, 0.6903], ["Ga", 0.1261, 0.1902, 0.5013], ["Ga", 0.2948, 0.4292, 0.5082], ["O", 0.6444, 0.6266, 0.9837], ["O", 0.1077, 0.2192, 0.681], ["Ga", 0.7527, 0.1858, 0.924], ["Ga", 0.7413, 0.3683, 0.8389], ["O", 0.036, 0.2939, 0.529], ["O", 0.6163, 0.2664, 0.6777], ["O", 0.1251, 0.6297, 0.9602], ["N", 0.7816, 0.7668, 0.4817], ["O", 0.9728, 0.4573, 0.5778], ["O", 0.4629, 0.148, 0.6218], ["Ga", 0.5738, 0.8387, 0.5867], ["Si", 0.6301, 0.5829, 0.5623], ["O", 0.5166, 0.8608, 0.4763], ["O", 0.7804, 0.3008, 0.5507], ["N", 0.1097, 0.761, 0.611], ["Si", 0.711, 0.7228, 0.7666], ["Ga", 0.2906, 0.4161, 0.8265], ["N", 0.5663, 0.6755, 0.7679], ["O", 0.0095, 0.7336, 0.4959], ["Si", 0.8267, 0.9821, 0.8538], ["Ga", 0.7534, 0.6506, 0.9408], ["O", 0.5579, 0.0922, 0.7685], ["Ga", 0.6181, 0.7475, 0.4953], ["Ga", 0.4594, 0.7959, 0.7564], ["Ga", 0.2842, 0.6967, 0.6923], ["O", 0.7575, 0.7123, 0.8149], ["O", 0.2704, 0.775, 0.4628], ["N", 0.7645, 0.3194, 0.8925], ["Ga", 0.5581, 0.0184, 0.8206], ["N", 0.1261, 0.1429, 0.9787], ["Ga", 0.1068, 0.3144, 0.8833], ["Ga", 0.5182, 0.5249, 0.7802], ["Si", 0.3962, 0.4653, 0.5877], ["O", 0.4415, 0.7835, 0.9621], ["O", 0.579, 0.0126, 0.5691], ["O", 0.9661, 0.1538, 0.6021], ["N", 0.0397, 0.421, 0.918], ["N", 0.2742, 0.2691, 0.4855], ["Ga", 0.8532, 0.5471, 0.6063], ["O", 0.7204, 0.1615, 0.6132], ["O", 0.7105, 0.8569, 0.7492], ["O", 0.0494, 0.9653, 0.9075], ["Ga", 0.896, 0.3551, 0.6852], ["Si", 0.2279, 0.9777, 0.5564], ["Ga", 0.8823, 0.3886, 0.9249], ["Ga", 0.8521, 0.4881, 0.7555], ["O", 0.3901, 0.034, 0.4766], ["Ga", 0.7306, 0.9044, 0.6537], ["Ga", 0.5116, 0.2475, 0.7788], ["O", 0.7931, 0.0419, 0.898], ["Ga", 0.0979, 0.5682, 0.9037], ["O", 0.8997, 0.232, 0.957], ["O", 0.8788, 0.6673, 0.5638], ["O", 0.9536, 0.0279, 0.8363], ["O", 0.0483, 0.9588, 0.6597], ["O", 0.4152, 0.2626, 0.9624], ["O", 0.5339, 0.2272, 0.5294], ["Ga", 0.5222, 0.8073, 0.9174], ["Si", 0.1615, 0.8905, 0.6385], ["O", 0.541, 0.3808, 0.7456], ["Ga", 0.9152, 0.8614, 0.4988], ["O", 0.8495, 0.3928, 0.6334], ["Si", 0.4541, 0.0425, 0.5916], ["Si", 0.6334, 0.3871, 0.7065], ["Si", 0.1147, 0.492, 0.7258], ["O", 0.7261, 0.5382, 0.5286], ["Ga", 0.9085, 0.306, 0.5866], ["Ga", 0.3288, 0.0275, 0.8843], ["O", 0.5225, 0.7052, 0.8708], ["Ga", 0.0114, 0.115, 0.6566], ["O", 0.4413, 0.68, 0.6742], ["O", 0.9156, 0.9915, 0.4663], ["O", 0.194, 0.1643, 0.755], ["O", 0.6197, 0.2584, 0.823], ["Si", 0.2115, 0.2423, 0.715], ["Ga", 0.0211, 0.4717, 0.8214], ["Ga", 0.8858, 0.6904, 0.854], ["O", 0.1914, 0.987, 0.603], ["O", 0.2697, 0.499, 0.878], ["O", 0.844, 0.2408, 0.4662], ["O", 0.4853, 0.9033, 0.7157], ["N", 0.9318, 0.4911, 0.4857], ["Ga", 0.5519, 0.392, 0.5141], ["O", 0.9583, 0.9056, 0.5506], ["O", 0.7642, 0.3702, 0.7237], ["Ga", 0.8136, 0.3737, 0.5003], ["N", 0.138, 0.3434, 0.8277], ["Ga", 0.0624, 0.6513, 0.653], ["Ga", 0.2713, 0.2, 0.9533], ["O", 0.1458, 0.0484, 0.526], ["O", 0.436, 0.4602, 0.4786], ["O", 0.0297, 0.1735, 0.8908]]}, "definitions": "The barrier for holes is the channel's valence edge less the insulator's, and that for electrons is the insulator's conduction edge less the channel's. By our own rule, the glass's valence edge passes over one filled level for every 20 anions, which in oxides usually puts it 0.2 to 0.7 eV under the highest, and with nitrogen can put it further. Its conduction edge passes over up to as many empty levels that are spread over fewer than ten atoms.", "run_times": ["r²SCAN and HSE06 on the channel's crystal in our DFT code (8 atoms): 46 s on 16 vCPUs (Intel Xeon).", "melt, quench and vibrations of the glass with PET-MAD, 6 runs (125 atoms): 1,916 to 2,799 s each on 4 vCPUs (AMD EPYC).", "r²SCAN relaxation of the glass in our DFT code, 6 runs (125 atoms): 270 to 774 s each on 16 vCPUs (AMD EPYC, Intel Xeon).", "levels of the glass in our DFT code, once with HSE06 and twice with dielectric-dependent PBE0, 6 runs (125 atoms): 382 to 780 s each on 16 vCPUs (AMD EPYC).", "melt and quench of the insulator on the channel with PET-MAD, 10 runs (258 atoms): 721 to 1,705 s each on 16 vCPUs (AMD EPYC, Intel Xeon).", "r²SCAN relaxation of the stack in our DFT code, 10 runs (258 atoms): 354 to 701 s each on 16 vCPUs (AMD EPYC, Intel Xeon)."]}